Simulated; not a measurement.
{"series": "Core levels after adsorption of SiMe2(OMe)2 on the metals, nitrides and oxides that meet in selective deposition", "what_changes": "the surface", "about": "These values are gathered from the members' own records, and the series may have further members that aren't given here. A pair of members is compared in the methods that have both. The methods disagree on it if two put it in opposite orders, each by more than any stated margin, and it's otherwise too close to tell if one is within that margin. Signs are counted likewise. A percentage is null where the mean size is within the margin. Agreement between methods doesn't show that they're right.", "quantities": [{"quantity": "shift from free SiMe2(OMe)2's Si bonded to 2 O and 2 C, in eV", "methods_and_checks": ["Plane-wave PAW DFT in VASP 6.6.1, as the difference of total energies with and without a core hole, corrected on a surface for the hole's periodic images. Each functional takes the same structure, which r²SCAN+rVV10 in our DFT code relaxed, mostly from a learned potential's proposal. Each element's binding energies are tied to one measured line, so the functionals' agreement on their size shows little, and it's their changes between members that test them. The runs have a frozen core, and on our test molecules r²SCAN's 2p shifts of Al, Si, P and S were on average 6 to 7% larger than all-electron PySCF's, by up to 0.6 eV, and some metals' were off by as large a share or more. A small shift whose initial- and final-state parts nearly cancel can be off by a larger one. A member with unlike atoms of an element gives the sort that its note names. Unless the quantity names an element, that atom can be of another element from one member to the next, as the one that binds comes first. Outside metals each face has its own zero, its vacuum level, so a change of binding energy between faces includes that of their potentials, and spectra wouldn't show it as it stands. Members can differ in their site and coverage, and their own records have the known errors."], "members": [{"member": "bare Cu(111)", "note": "2p3/2 of Si in SiMe2(OMe)2, bonded to 2 O and 2 C; counted from free SiMe2(OMe)2's Si bonded to 2 O and 2 C; its own record has a doubt; its sort is unchecked against measurements. With a hole in every cell the work function is under 2 eV, so the species probably draws too many electrons.", "r²SCAN": 0.34, "RPBE": 0.16, "PBEsol": 0.25}, {"member": "α-cristobalite SiO₂(101) with 4.9 single silanols per nm²", "note": "2p3/2 of Si in SiMe2(OMe)2 (which has no bond to the surface), bonded to 2 O and 2 C; counted from free SiMe2(OMe)2's Si bonded to 2 O and 2 C; its sort is unchecked against measurements", "r²SCAN": 0.57, "HSE06": 0.57, "PBEsol": 0.53}], "agreement": {"margin": 0.1, "all methods": {"on_each_member's_sign": {"agree": 2, "disagree": 0}, "on_each_pair's_order": {"agree": 1, "disagree": 0}}, "PBEsol against r²SCAN": {"on_each_member's_sign": {"agree": 2, "disagree": 0}, "on_each_pair's_order": {"agree": 1, "disagree": 0}, "mean_difference": -0.065, "mean_absolute_difference_as_percent_of_the_mean_size": 14.3, "mean_absolute_difference_in_changes_between_members_as_percent_of_their_mean_size": 21.7}}}, {"quantity": "shift from free SiMe2(OMe)2's O bonded to C and Si, in eV", "methods_and_checks": ["Plane-wave PAW DFT in VASP 6.6.1, as the difference of total energies with and without a core hole, corrected on a surface for the hole's periodic images. Each functional takes the same structure, which r²SCAN+rVV10 in our DFT code relaxed, mostly from a learned potential's proposal. Each element's binding energies are tied to one measured line, so the functionals' agreement on their size shows little, and it's their changes between members that test them. The runs have a frozen core, and on our test molecules r²SCAN's 2p shifts of Al, Si, P and S were on average 6 to 7% larger than all-electron PySCF's, by up to 0.6 eV, and some metals' were off by as large a share or more. A small shift whose initial- and final-state parts nearly cancel can be off by a larger one. A member with unlike atoms of an element gives the sort that its note names. Unless the quantity names an element, that atom can be of another element from one member to the next, as the one that binds comes first. Outside metals each face has its own zero, its vacuum level, so a change of binding energy between faces includes that of their potentials, and spectra wouldn't show it as it stands. Members can differ in their site and coverage, and their own records have the known errors."], "members": [{"member": "bare Cu(111)", "note": "1s of O in SiMe2(OMe)2, bonded to C and Si, and to Cu of the surface; counted from free SiMe2(OMe)2's O bonded to C and Si; its own record has a doubt; its sort is unchecked against measurements. With a hole in every cell the work function is under 2 eV, so the species probably draws too many electrons.", "r²SCAN": -0.01, "RPBE": -0.2, "PBEsol": -0.07}, {"member": "α-cristobalite SiO₂(101) with 4.9 single silanols per nm²", "note": "1s of O in SiMe2(OMe)2 (which has no bond to the surface), bonded to C and Si; counted from free SiMe2(OMe)2's O bonded to C and Si; its sort is unchecked against measurements", "r²SCAN": 0.47, "HSE06": 0.46, "PBEsol": 0.44}], "agreement": {"margin": 0.1, "all methods": {"on_each_member's_sign": {"agree": 1, "disagree": 0, "too_close_to_tell": 1}, "on_each_pair's_order": {"agree": 1, "disagree": 0}}, "PBEsol against r²SCAN": {"on_each_member's_sign": {"agree": 1, "disagree": 0, "too_close_to_tell": 1}, "on_each_pair's_order": {"agree": 1, "disagree": 0}, "mean_difference": -0.045, "mean_absolute_difference_as_percent_of_the_mean_size": 18.7, "mean_absolute_difference_in_changes_between_members_as_percent_of_their_mean_size": 6.3}}}, {"quantity": "shift from free SiMe2(OMe)2's C bonded to 3 H and O, in eV", "methods_and_checks": ["Plane-wave PAW DFT in VASP 6.6.1, as the difference of total energies with and without a core hole, corrected on a surface for the hole's periodic images. Each functional takes the same structure, which r²SCAN+rVV10 in our DFT code relaxed, mostly from a learned potential's proposal. Each element's binding energies are tied to one measured line, so the functionals' agreement on their size shows little, and it's their changes between members that test them. The runs have a frozen core, and on our test molecules r²SCAN's 2p shifts of Al, Si, P and S were on average 6 to 7% larger than all-electron PySCF's, by up to 0.6 eV, and some metals' were off by as large a share or more. A small shift whose initial- and final-state parts nearly cancel can be off by a larger one. A member with unlike atoms of an element gives the sort that its note names. Unless the quantity names an element, that atom can be of another element from one member to the next, as the one that binds comes first. Outside metals each face has its own zero, its vacuum level, so a change of binding energy between faces includes that of their potentials, and spectra wouldn't show it as it stands. Members can differ in their site and coverage, and their own records have the known errors."], "members": [{"member": "bare Cu(111)", "note": "1s of C in SiMe2(OMe)2, bonded to 3 H and O; counted from free SiMe2(OMe)2's C bonded to 3 H and O; its own record has a doubt; its sort is unchecked against measurements. With a hole in every cell the work function is under 2 eV, so the species probably draws too many electrons.", "r²SCAN": -0.57, "RPBE": -0.77, "PBEsol": -0.64}, {"member": "α-cristobalite SiO₂(101) with 4.9 single silanols per nm²", "note": "1s of C in SiMe2(OMe)2 (which has no bond to the surface), bonded to 3 H and O; counted from free SiMe2(OMe)2's C bonded to 3 H and O; its sort is unchecked against measurements", "r²SCAN": -0.06, "HSE06": -0.05, "PBEsol": -0.11}], "agreement": {"margin": 0.1, "all methods": {"on_each_member's_sign": {"agree": 1, "disagree": 0, "too_close_to_tell": 1}, "on_each_pair's_order": {"agree": 1, "disagree": 0}}, "PBEsol against r²SCAN": {"on_each_member's_sign": {"agree": 1, "disagree": 0, "too_close_to_tell": 1}, "on_each_pair's_order": {"agree": 1, "disagree": 0}, "mean_difference": -0.06, "mean_absolute_difference_as_percent_of_the_mean_size": 19.0, "mean_absolute_difference_in_changes_between_members_as_percent_of_their_mean_size": 3.9}}}, {"quantity": "shift from free SiMe2(OMe)2's C bonded to 3 H and Si, in eV", "methods_and_checks": ["Plane-wave PAW DFT in VASP 6.6.1, as the difference of total energies with and without a core hole, corrected on a surface for the hole's periodic images. Each functional takes the same structure, which r²SCAN+rVV10 in our DFT code relaxed, mostly from a learned potential's proposal. Each element's binding energies are tied to one measured line, so the functionals' agreement on their size shows little, and it's their changes between members that test them. The runs have a frozen core, and on our test molecules r²SCAN's 2p shifts of Al, Si, P and S were on average 6 to 7% larger than all-electron PySCF's, by up to 0.6 eV, and some metals' were off by as large a share or more. A small shift whose initial- and final-state parts nearly cancel can be off by a larger one. A member with unlike atoms of an element gives the sort that its note names. Unless the quantity names an element, that atom can be of another element from one member to the next, as the one that binds comes first. Outside metals each face has its own zero, its vacuum level, so a change of binding energy between faces includes that of their potentials, and spectra wouldn't show it as it stands. Members can differ in their site and coverage, and their own records have the known errors."], "members": [{"member": "bare Cu(111)", "note": "1s of C in SiMe2(OMe)2, bonded to 3 H and Si; counted from free SiMe2(OMe)2's C bonded to 3 H and Si; its own record has a doubt; its sort is unchecked against measurements. With a hole in every cell the work function is under 2 eV, so the species probably draws too many electrons.", "r²SCAN": -0.21, "RPBE": -0.41, "PBEsol": -0.3}, {"member": "α-cristobalite SiO₂(101) with 4.9 single silanols per nm²", "note": "1s of C in SiMe2(OMe)2 (which has no bond to the surface), bonded to 3 H and Si; counted from free SiMe2(OMe)2's C bonded to 3 H and Si; its sort is unchecked against measurements", "r²SCAN": 0.15, "HSE06": 0.15, "PBEsol": 0.13}], "agreement": {"margin": 0.1, "all methods": {"on_each_member's_sign": {"agree": 2, "disagree": 0}, "on_each_pair's_order": {"agree": 1, "disagree": 0}}, "PBEsol against r²SCAN": {"on_each_member's_sign": {"agree": 2, "disagree": 0}, "on_each_pair's_order": {"agree": 1, "disagree": 0}, "mean_difference": -0.055, "mean_absolute_difference_as_percent_of_the_mean_size": 30.6, "mean_absolute_difference_in_changes_between_members_as_percent_of_their_mean_size": 19.4}}}]}